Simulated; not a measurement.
{"formula": "FeSb2O4", "space_group": "P4_2/mbc", "property": "relaxed structure and ground state", "method": {"name": "PBE0", "program": "dft", "in_general": "The crystal is relaxed with density functional theory in a plane-wave PAW code, using PBE0, a hybrid functional with a quarter of exact exchange, with spin. DFT starts from a learned potential's guess (PET-MAD or PET-OMat) where that lies near the starting structure, and from the starting structure too where the guess goes far. A few collinear magnetic orders are tried wherever a moment survives, and the relaxation keeps the starting symmetry unless such an order lowers it. All this is at 0 K, for perfectly ordered crystals, without zero-point energy, spin–orbit coupling, a Hubbard U or long-range dispersion forces. Here r²SCAN relaxes each crystal first and searches its magnetic orders. PBE0 then relaxes it again on a coarser k-mesh, and its energy is corrected to the usual mesh by the change that r²SCAN shows between the two. In HSE06, where we tested it, that leaves an error of about 2 meV per atom in an insulator, and up to 20 in a metal. Where both functionals give a crystal no moments and a gap of over 0.15 eV, and r²SCAN shows that the coarser mesh displaces its structure, that is corrected in the same way."}, "structure": {"cell": {"a": 8.704, "c": 5.919}, "sites": [["Fe", "4d", 0, 0.5, 0.25], ["Sb", "8h", 0.1667, 0.1778, 0], ["O", "8g", 0.1804, 0.6804, 0.25], ["O", "8h", 0.138, 0.3982, 0]], "relaxed_in": "PBE0", "starting_structure": "a measured one from the Crystallography Open Database", "before_relaxation": {"space_group": "P4_2/mbc", "cell": {"a": 8.59, "c": 5.913}, "sites": [["Fe", "4d", 0, 0.5, 0.25], ["Sb", "8h", 0.1659, 0.1764, 0], ["O", "8g", 0.1794, 0.6794, 0.25], ["O", "8h", 0.1412, 0.3982, 0]]}}, "values": {"volume_Å3_per_atom": 16.02, "density_g_per_cm3": 5.38, "formation_energy_eV_per_atom": -1.397, "band_gap_eV": 2.8, "least_direct_gap_eV": 2.8, "magnetic_order": "antiferromagnetic", "net_spin_moment_μB_per_formula_unit": 0.0, "largest_atomic_spin_moment_μB": 3.47}, "measured": ["Measured at an unlisted temperature: a = 8.590 Å and c = 5.913 Å (Tschermaks Mineralogische und Petrographische Mitteilungen 22, 236, 1975; COD 9009583). The relaxed volume is 2.8% larger. In the measured cell, the relaxed fractional coordinates put every atom within 0.03 Å of its measured place."], "notes_on_the_results": {"notes": ["Relaxed FeSb₂O₄: space group P4_2/mbc, 28 atoms in the primitive cell, 16.02 Å³ per atom, 5.38 g/cm³", "Neighbours: Fe has 6 O (4 at 2.10 and 2 at 2.22 Å) [FeO₆ octahedron, angles 84 to 96°]. Sb has 3 O (1 at 1.93 and 2 at 1.99 Å) [SbO₃ trigonal pyramid]. O1 has 2 Sb at 1.99 Å (125° apart) and 1 Fe at 2.22 Å. O2 has 1 Sb at 1.93 Å and 2 Fe at 2.10 Å. The shortest Fe–Fe distance is 2.96 Å, Fe–Sb 3.49 Å and Sb–Sb 3.52 Å.", "Formation energy: −1.397 eV per atom, from ferromagnetic bcc Fe (space group Im-3m), rhombohedral Sb (space group R-3m) and O₂ molecules.", "Magnetism: antiferromagnetic, with no net moment. Spins are opposed in all of the Fe–Fe pairs at 2.96 Å. The spins form alternating (001) layers, 3.0 Å apart. The moments within atomic spheres, whose radii are about 0.4 of each atom's shortest bond and so grow with it, are Fe ±3.47 μB. r²SCAN searched the magnetic orders from 11 collinear starts, and its best with opposed spins was then relaxed in PBE0, as were parallel spins. In PBE0 it lies 17.4 meV per Fe below them. In r²SCAN itself, the best order with opposed spins lies 21 meV per Fe below parallel spins. The parallel state has little or no gap there.", "r²SCAN had relaxed the crystal to 15.75 Å³ per atom.", "Band gap (PBE0): 2.80 eV, direct, at Γ. On this structure r²SCAN's gap is 0.44 eV, and direct."]}, "run_times": {"this_calculation": ["The learned potential PET-OMat, first guess at the structure, which DFT may not use (28 atoms): 13 s on 4 vCPUs (AMD EPYC).", "r²SCAN single point, 3 runs (28 atoms): from 11 s (54 k-points, light settings) to 35 s (24 k-points, spin-polarised) on 4 vCPUs (AMD EPYC), summing to 71 s.", "r²SCAN single point, 7 runs (spin-polarised): from 14 s (28 atoms, 54 k-points, light settings) to 1.9 min (28 atoms, 192 k-points) on 16 vCPUs, summing to 4.3 min.", "r²SCAN relaxation, 2 runs (28 atoms, 90 k-points, spin-polarised, 9 steps): 2.6 to 25 min each on 16 vCPUs (AMD EPYC).", "r²SCAN relaxation (28 atoms, 192 k-points, spin-polarised, 8 steps): 15 min on 32 vCPUs (AMD EPYC).", "r²SCAN single point, 13 runs (spin-polarised): from 24 s (28 atoms, 54 k-points, light settings) to 31 min (28 atoms, 192 k-points) on 16 vCPUs, summing to 70 min.", "r²SCAN single point, 2 runs (28 atoms, spin-polarised): 40 s (48 k-points, light settings) and 4.8 min (36 k-points) on 4 vCPUs (AMD EPYC).", "r²SCAN relaxation, with its SCF unconverged (28 atoms, 192 k-points, spin-polarised): 4.0 min on 16 vCPUs (AMD EPYC).", "r²SCAN relaxation, 3 runs (spin-polarised): from 92 s (28 atoms, 90 k-points, 8 steps) to 3.7 min (56 atoms, 54 k-points, 13 steps) on 16 vCPUs, summing to 7.2 min.", "PBE0 single point, 2 runs (28 atoms, 36 k-points, spin-polarised): 65 to 67 s each on 32 vCPUs.", "PBE0 single point (28 atoms, 16 k-points, spin-polarised): 2.2 min on 16 vCPUs (Intel Xeon).", "PBEsol+U single point, 4 runs (28 atoms, 8 k-points, spin-polarised): 11 to 24 s each on 4 vCPUs (AMD EPYC), summing to 69 s.", "PBEsol+U search for the lowest filling of the orbitals, 2 runs (28 atoms, 8 k-points, spin-polarised, light settings): 47 to 83 s each on 4 vCPUs (AMD EPYC).", "PBE0 single point, 2 runs (28 atoms, 36 k-points, spin-polarised): 2.8 to 9.9 min each on 32 vCPUs.", "PBE0 relaxation, 2 runs (28 atoms, 36 k-points, spin-polarised): 2.7 min (7 steps) and 12 min (6 steps) on 32 vCPUs.", "r²SCAN single point with band energies, 2 runs (28 atoms, 90 k-points, spin-polarised): 14 s (bands at 3 k-points) and 70 s (bands at 54 k-points) on 16 vCPUs.", "Together these used 56 vCPU-hours."]}}